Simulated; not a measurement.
{"material": "amorphous Al₂O₃ on Ga₂AsSb", "family": "amorphous insulators on silicon, germanium and other cubic channels", "design": {"channel": "Ga2AsSb", "host": "Al", "guest": null, "share": 0.2, "nitrogen": 0}, "what": "one periodic stack of amorphous Al₂O₃ and Ga₂AsSb(001), with two interfaces", "formula": "Al68Ga48As20O114Sb20", "method": "A stack is periodic, with two abrupt interfaces on Ga₂AsSb(001), and has no native oxide, interlayer, hydrogen or fixed charge. Both of the channel's faces end in Ga. The insulator has just enough extra anions to take the electrons of the faces' cut bonds. The channel is an unstrained, ordered cell of eight atoms, and not a random alloy. The insulator was melted and quenched between the faces by the learned potential PET-MAD, with every mass set to 25 u, under restraints that keep the channel whole, its back bonds free of anions, the anions apart and the film unpolarised. Then r²SCAN relaxed it for up to about eight steps at one k-point, with the channel's inner planes held, and lined up the two sides by the potentials at their atoms. The insulator's edges are medians over 6 cells of the glass alone, which PET-MAD quenched and r²SCAN relaxed. They are from PBE0 with 1/ε∞ of exact exchange, in one snapshot of PET-MAD's zero-point and 300 K vibrations. The channel's edges are HSE06's at r²SCAN's lattice, with the valence edge raised as spin–orbit coupling raises r²SCAN's. The code is our DFT code, but for the channel's lattice and spin–orbit shift and the glass's ε∞, which are VASP's.", "check_against_measurements": {"summary": "This method failed its check, against internal photoemission from one group on 12 channels and photoemission from seven groups on silicon. Between channels, a change in the insulator's conduction edge over the channel's valence edge was 0.68 eV off (root mean square), where 0.5 was allowed and predicting no change gives 0.70. A change of insulator was 0.69 eV off for electrons, against 0.64, and 0.87 for holes, against 0.92. Without silica, both were about twice as far off as predicting no change. Against internal photoemission, the conduction edges of insulators other than silica lay 0.5 eV too low on silicon, on average, and 0.5 eV too high on germanium. Barriers for holes were 0.7 eV too high on average, and Al₂O₃'s and HfO₂'s on silicon 0.9 to 2.3 eV too high. Nine of the alloy channels weren't compared, SiGe among them. The channel's gap, which the barrier for electrons subtracts, is unchecked, as are the density, the permittivity and the bonds.", "properties": {}}, "caveats": ["The potential feels no long-range field, and it sets where the ions near the interface end up, and so the interface's dipole. Melting eight pairs again in r²SCAN moved their mean barriers by up to 0.7 eV, and the standard errors leave that out.", "A stack has a gap if r²SCAN gives it over 0.3 eV at its one k-point. The others are averaged in, and the mean is unsound if they are the majority.", "By our own rule, a cell is partly crystallised if its cations' strongest Bragg peak is over half a perfect crystal's. Glassy ones have 0.15 to 0.4 of it, and some lie between.", "The hybrid's gaps of these glasses can miss those of real films by about 2 eV either way. Silica's is 9.9 eV against a measured 8.9 (Afanas'ev and Stesmans, 2000)."], "this_stack": {"electron_barrier_ev": 2.71, "hole_barrier_ev": 4.135, "r2scan_gap_at_one_k_point_ev": 0.989}, "mean_of_all_stacks": {"electron_barrier_ev": 2.647, "hole_barrier_ev": 4.198, "percent_with_a_gap": 100.0}, "partly_crystallised": false, "strongest_bragg_peak_of_the_cations": 0.19, "mean_atom_of_the_channel_faces": {"bonds_to_insulator_anions": 2.0, "bonds_to_insulator_cations": 0.312, "bonds_along_the_face": 0.0, "share_with_under_four_bonds": 0.062}, "largest_force_left_ev_angstrom": 0.122, "quench_ps": 13.8, "structure_from_learned_potential": {"lattice_angstrom": [[11.814, 0.0, 0.0], [0.0, 11.814, 0.0], [0.0, 0.0, 31.328]], "sites_fractional": [["Ga", 0.0688, 0.0428, 0.4686], ["Ga", 0.2684, 0.2847, 0.464], ["Ga", 0.0362, 0.5188, 0.4769], ["Ga", 0.2526, 0.7206, 0.4973], ["Ga", 0.5283, 0.999, 0.4704], ["Ga", 0.7098, 0.2201, 0.4679], ["Ga", 0.5176, 0.5116, 0.4815], ["Ga", 0.7338, 0.7329, 0.467], ["As", 0.1283, 0.3873, 0.4216], ["Sb", 0.3859, 0.1255, 0.4259], ["As", 0.1446, 0.8759, 0.4293], ["Sb", 0.3742, 0.6312, 0.4316], ["As", 0.6178, 0.3751, 0.4268], ["Sb", 0.885, 0.1282, 0.4283], ["As", 0.6317, 0.8724, 0.4221], ["Sb", 0.893, 0.6287, 0.4261], ["Ga", 0.0111, 0.2545, 0.3778], ["Ga", 0.2447, 0.0015, 0.3786], ["Ga", 0.0176, 0.7636, 0.3791], ["Ga", 0.2469, 0.5098, 0.3779], ["Ga", 0.5108, 0.252, 0.3768], ["Ga", 0.7493, 0.0041, 0.3782], ["Ga", 0.5071, 0.7483, 0.3786], ["Ga", 0.7461, 0.5009, 0.3801], ["As", 0.125, 0.125, 0.33], ["Sb", 0.375, 0.375, 0.33], ["As", 0.125, 0.625, 0.33], ["Sb", 0.375, 0.875, 0.33], ["As", 0.625, 0.125, 0.33], ["Sb", 0.875, 0.375, 0.33], ["As", 0.625, 0.625, 0.33], ["Sb", 0.875, 0.875, 0.33], ["Ga", 0.0087, 0.0, 0.2828], ["Ga", 0.2413, 0.25, 0.2828], ["Ga", 0.0087, 0.5, 0.2828], ["Ga", 0.2413, 0.75, 0.2828], ["Ga", 0.5087, 0.0, 0.2828], ["Ga", 0.7413, 0.25, 0.2828], ["Ga", 0.5087, 0.5, 0.2828], ["Ga", 0.7413, 0.75, 0.2828], ["As", 0.125, 0.375, 0.2357], ["Sb", 0.375, 0.125, 0.2357], ["As", 0.125, 0.875, 0.2357], ["Sb", 0.375, 0.625, 0.2357], ["As", 0.625, 0.375, 0.2357], ["Sb", 0.875, 0.125, 0.2357], ["As", 0.625, 0.875, 0.2357], ["Sb", 0.875, 0.625, 0.2357], ["Ga", 0.0087, 0.25, 0.1885], ["Ga", 0.2413, 0.0, 0.1885], ["Ga", 0.0087, 0.75, 0.1885], ["Ga", 0.2413, 0.5, 0.1885], ["Ga", 0.5087, 0.25, 0.1885], ["Ga", 0.7413, 0.0, 0.1885], ["Ga", 0.5087, 0.75, 0.1885], ["Ga", 0.7413, 0.5, 0.1885], ["As", 0.125, 0.125, 0.1414], ["Sb", 0.375, 0.375, 0.1414], ["As", 0.125, 0.625, 0.1414], ["Sb", 0.375, 0.875, 0.1414], ["As", 0.625, 0.125, 0.1414], ["Sb", 0.875, 0.375, 0.1414], ["As", 0.625, 0.625, 0.1414], ["Sb", 0.875, 0.875, 0.1414], ["Ga", 0.0008, 0.0124, 0.0983], ["Ga", 0.2535, 0.2408, 0.094], ["Ga", 0.0076, 0.5008, 0.0933], ["Ga", 0.2356, 0.7519, 0.0971], ["Ga", 0.5059, 0.0015, 0.0941], ["Ga", 0.7388, 0.2547, 0.0962], ["Ga", 0.5073, 0.5033, 0.0937], ["Ga", 0.7426, 0.7416, 0.0945], ["As", 0.1341, 0.3682, 0.0504], ["Sb", 0.3827, 0.1168, 0.0394], ["As", 0.1146, 0.8852, 0.0564], ["Sb", 0.3787, 0.6491, 0.0481], ["As", 0.6246, 0.3702, 0.0492], ["Sb", 0.8812, 0.1407, 0.0487], ["As", 0.6234, 0.8723, 0.0496], ["Sb", 0.8738, 0.6263, 0.0432], ["Ga", 0.0446, 0.2275, 0.0016], ["Ga", 0.2143, 0.999, 0.004], ["Ga", 0.9736, 0.8056, 0.0088], ["Ga", 0.2564, 0.495, 0.0115], ["Ga", 0.5635, 0.2064, 0.9993], ["Ga", 0.7549, 0.9927, 0.0115], ["Ga", 0.4886, 0.8032, 0.9937], ["Ga", 0.7412, 0.491, 0.9997], ["O", 0.661, 0.3533, 0.8807], ["O", 0.7362, 0.3023, 0.5171], ["Al", 0.8427, 0.4378, 0.632], ["O", 0.244, 0.9281, 0.7944], ["Al", 0.5911, 0.0532, 0.7978], ["Al", 0.6974, 0.1024, 0.7086], ["O", 0.9219, 0.1837, 0.8226], ["O", 0.6566, 0.3824, 0.746], ["Al", 0.6862, 0.2599, 0.5698], ["O", 0.6171, 0.2015, 0.8131], ["Al", 0.9172, 0.9778, 0.7064], ["O", 0.234, 0.4655, 0.7387], ["O", 0.9846, 0.9892, 0.8266], ["Al", 0.6371, 0.037, 0.5493], ["O", 0.7893, 0.3699, 0.9611], ["O", 0.6568, 0.949, 0.5969], ["O", 0.1045, 0.763, 0.8142], ["Al", 0.4479, 0.4438, 0.8472], ["Al", 0.115, 0.0223, 0.9209], ["Al", 0.1144, 0.9117, 0.8257], ["Al", 0.2336, 0.6924, 0.8015], ["Al", 0.8874, 0.0629, 0.7867], ["O", 0.9357, 0.355, 0.6587], ["O", 0.6612, 0.8055, 0.743], ["O", 0.8514, 0.8895, 0.9838], ["Al", 0.5925, 0.618, 0.9109], ["Al", 0.092, 0.4296, 0.7477], ["O", 0.0955, 0.1588, 0.6672], ["Al", 0.0719, 0.0534, 0.627], ["O", 0.5071, 0.9431, 0.5257], ["O", 0.0926, 0.677, 0.895], ["O", 0.1512, 0.1572, 0.5905], ["O", 0.4393, 0.3033, 0.8688], ["O", 0.8117, 0.1435, 0.8979], ["Al", 0.975, 0.6363, 0.6797], ["Al", 0.7981, 0.9746, 0.6167], ["Al", 0.1662, 0.7977, 0.9197], ["Al", 0.2024, 0.4069, 0.8257], ["Al", 0.0982, 0.1521, 0.7239], ["O", 0.3077, 0.5292, 0.5795], ["O", 0.8481, 0.8236, 0.6057], ["Al", 0.3306, 0.4647, 0.631], ["Al", 0.4043, 0.7147, 0.7538], ["Al", 0.117, 0.9035, 0.5514], ["O", 0.6091, 0.0169, 0.7416], ["O", 0.4605, 0.5408, 0.8913], ["Al", 0.3641, 0.5986, 0.9296], ["O", 0.3728, 0.7386, 0.8125], ["O", 0.5342, 0.9254, 0.6677], ["Al", 0.2943, 0.9648, 0.7377], ["Al", 0.3772, 0.4236, 0.7481], ["O", 0.4547, 0.5614, 0.7536], ["Al", 0.2171, 0.2883, 0.5995], ["Al", 0.1434, 0.8528, 0.6585], ["O", 0.7091, 0.5746, 0.8776], ["O", 0.9345, 0.0444, 0.6061], ["Al", 0.6487, 0.6576, 0.5449], ["O", 0.1102, 0.7096, 0.672], ["O", 0.7168, 0.594, 0.5907], ["O", 0.0158, 0.8041, 0.54], ["O", 0.144, 0.9247, 0.6076], ["O", 0.3039, 0.7294, 0.9142], ["O", 0.8669, 0.9178, 0.7532], ["Al", 0.7933, 0.6547, 0.839], ["O", 0.7456, 0.0128, 0.8095], ["Al", 0.7466, 0.8791, 0.7809], ["Al", 0.2445, 0.4641, 0.5331], ["O", 0.3439, 0.4331, 0.8083], ["O", 0.0317, 0.9425, 0.6746], ["O", 0.4219, 0.1404, 0.6424], ["Al", 0.9358, 0.3297, 0.827], ["O", 0.8241, 0.965, 0.535], ["O", 0.2517, 0.2373, 0.819], ["Al", 0.6118, 0.5242, 0.7645], ["O", 0.4873, 0.5506, 0.6275], ["O", 0.5449, 0.737, 0.5779], ["O", 0.6005, 0.2144, 0.6912], ["O", 0.12, 0.1068, 0.978], ["Al", 0.437, 0.6169, 0.5742], ["Al", 0.1994, 0.6024, 0.7053], ["O", 0.6252, 0.6316, 0.4884], ["O", 0.4116, 0.9007, 0.6056], ["O", 0.9484, 0.4603, 0.5175], ["O", 0.7657, 0.7455, 0.5265], ["O", 0.6678, 0.7509, 0.6507], ["Al", 0.0582, 0.6423, 0.8429], ["O", 0.3162, 0.1262, 0.9077], ["O", 0.8507, 0.7101, 0.6923], ["O", 0.049, 0.5481, 0.7172], ["O", 0.2042, 0.3531, 0.8817], ["O", 0.3926, 0.266, 0.7428], ["O", 0.3949, 0.918, 0.8725], ["O", 0.316, 0.5685, 0.6721], ["O", 0.5534, 0.287, 0.9518], ["Al", 0.8569, 0.885, 0.9252], ["Al", 0.9369, 0.0907, 0.8708], ["O", 0.7919, 0.0185, 0.6748], ["Al", 0.7043, 0.7088, 0.7032], ["Al", 0.4264, 0.0299, 0.9077], ["Al", 0.5409, 0.8833, 0.7208], ["O", 0.2667, 0.9119, 0.6832], ["Al", 0.1014, 0.1978, 0.5374], ["O", 0.9634, 0.9835, 0.9155], ["Al", 0.8741, 0.83, 0.5481], ["Al", 0.6552, 0.8607, 0.8612], ["O", 0.1848, 0.3786, 0.6429], ["O", 0.7581, 0.1291, 0.5757], ["O", 0.5658, 0.452, 0.8154], ["O", 0.8582, 0.7463, 0.9088], ["Al", 0.3046, 0.2368, 0.8715], ["Al", 0.5676, 0.8429, 0.6201], ["O", 0.484, 0.6843, 0.952], ["Al", 0.6157, 0.4838, 0.6054], ["O", 0.7979, 0.3681, 0.8128], ["O", 0.2193, 0.1003, 0.7475], ["Al", 0.5724, 0.2369, 0.8653], ["O", 0.5596, 0.1038, 0.8943], ["O", 0.6457, 0.0896, 0.4925], ["O", 0.254, 0.6923, 0.7458], ["O", 0.9528, 0.2228, 0.5385], ["O", 0.6309, 0.5823, 0.7118], ["Al", 0.4502, 0.184, 0.6977], ["O", 0.4005, 0.0511, 0.7113], ["O", 0.5417, 0.5273, 0.5482], ["O", 0.2506, 0.8738, 0.5281], ["O", 0.9375, 0.5409, 0.9503], ["O", 0.1629, 0.1736, 0.4872], ["Al", 0.9165, 0.4052, 0.9349], ["O", 0.472, 0.7311, 0.7035], ["O", 0.4194, 0.8744, 0.7556], ["O", 0.7781, 0.1701, 0.7487], ["O", 0.6366, 0.5226, 0.9547], ["O", 0.6671, 0.0886, 0.9762], ["Al", 0.6961, 0.0773, 0.9187], ["Al", 0.3991, 0.9068, 0.8143], ["Al", 0.9711, 0.6664, 0.9269], ["O", 0.1639, 0.3422, 0.5509], ["O", 0.7196, 0.9317, 0.9065], ["O", 0.9247, 0.5939, 0.8411], ["O", 0.3388, 0.3927, 0.4989], ["Al", 0.8965, 0.0857, 0.5527], ["O", 0.1497, 0.9108, 0.8807], ["Al", 0.7953, 0.6924, 0.6261], ["Al", 0.7158, 0.2767, 0.7791], ["Al", 0.6177, 0.3704, 0.6919], ["O", 0.2046, 0.924, 0.9533], ["O", 0.1672, 0.5786, 0.5075], ["Al", 0.8723, 0.3504, 0.5354], ["O", 0.9603, 0.3632, 0.882], ["O", 0.2824, 0.5039, 0.9565], ["O", 0.0757, 0.1481, 0.891], ["O", 0.4712, 0.418, 0.6937], ["O", 0.0295, 0.3186, 0.9547], ["Al", 0.7002, 0.461, 0.8394], ["O", 0.1781, 0.5638, 0.8254], ["Al", 0.3969, 0.861, 0.5509], ["O", 0.3712, 0.7123, 0.538], ["O", 0.0506, 0.7607, 0.9616], ["Al", 0.0817, 0.2906, 0.9028], ["O", 0.5535, 0.1603, 0.5638], ["O", 0.9034, 0.5787, 0.6342], ["Al", 0.4748, 0.2315, 0.6013], ["Al", 0.0674, 0.3101, 0.6672], ["O", 0.8031, 0.3666, 0.5851], ["O", 0.36, 0.3252, 0.6049], ["O", 0.5841, 0.3359, 0.6021], ["O", 0.0803, 0.3, 0.7238], ["Al", 0.4346, 0.8065, 0.9071], ["Al", 0.3976, 0.9837, 0.655], ["Al", 0.4783, 0.5834, 0.6874], ["O", 0.4279, 0.0704, 0.8022], ["O", 0.5624, 0.915, 0.8218], ["Al", 0.3276, 0.167, 0.7791], ["O", 0.5702, 0.7575, 0.8873], ["O", 0.7222, 0.5787, 0.7974], ["O", 0.9781, 0.0847, 0.74], ["O", 0.4572, 0.9128, 0.9493], ["O", 0.7019, 0.4419, 0.6542], ["Al", 0.6545, 0.3803, 0.935], ["O", 0.759, 0.7953, 0.8286], ["O", 0.0608, 0.3895, 0.8016], ["O", 0.0511, 0.0346, 0.5309]]}, "structure_after_r2scan": {"lattice_angstrom": [[11.814, 0.0, 0.0], [0.0, 11.814, 0.0], [0.0, 0.0, 31.328]], "sites_fractional": [["Ga", 0.0647, 0.0316, 0.4655], ["Ga", 0.2633, 0.2761, 0.4626], ["Ga", 0.0369, 0.5083, 0.4739], ["Ga", 0.2486, 0.7048, 0.4974], ["Ga", 0.5237, 0.986, 0.468], ["Ga", 0.7057, 0.2072, 0.4635], ["Ga", 0.5123, 0.4995, 0.4801], ["Ga", 0.7277, 0.7237, 0.4646], ["As", 0.1278, 0.3807, 0.4192], ["Sb", 0.385, 0.1203, 0.4258], ["As", 0.1459, 0.8711, 0.4266], ["Sb", 0.3716, 0.6236, 0.4313], ["As", 0.6158, 0.3689, 0.4253], ["Sb", 0.884, 0.1208, 0.4264], ["As", 0.6288, 0.864, 0.4195], ["Sb", 0.894, 0.6262, 0.4258], ["Ga", 0.0079, 0.2502, 0.3769], ["Ga", 0.2436, 0.0011, 0.3778], ["Ga", 0.0162, 0.7613, 0.3782], ["Ga", 0.2455, 0.5072, 0.3772], ["Ga", 0.5074, 0.2483, 0.3762], ["Ga", 0.7466, 0.9999, 0.3774], ["Ga", 0.5022, 0.7424, 0.3779], ["Ga", 0.7458, 0.4989, 0.3806], ["As", 0.125, 0.125, 0.33], ["Sb", 0.375, 0.375, 0.33], ["As", 0.125, 0.625, 0.33], ["Sb", 0.375, 0.875, 0.33], ["As", 0.625, 0.125, 0.33], ["Sb", 0.875, 0.375, 0.33], ["As", 0.625, 0.625, 0.33], ["Sb", 0.875, 0.875, 0.33], ["Ga", 0.0087, 0.0, 0.2828], ["Ga", 0.2413, 0.25, 0.2828], ["Ga", 0.0087, 0.5, 0.2828], ["Ga", 0.2413, 0.75, 0.2828], ["Ga", 0.5087, 0.0, 0.2828], ["Ga", 0.7413, 0.25, 0.2828], ["Ga", 0.5087, 0.5, 0.2828], ["Ga", 0.7413, 0.75, 0.2828], ["As", 0.125, 0.375, 0.2357], ["Sb", 0.375, 0.125, 0.2357], ["As", 0.125, 0.875, 0.2357], ["Sb", 0.375, 0.625, 0.2357], ["As", 0.625, 0.375, 0.2357], ["Sb", 0.875, 0.125, 0.2357], ["As", 0.625, 0.875, 0.2357], ["Sb", 0.875, 0.625, 0.2357], ["Ga", 0.0087, 0.25, 0.1885], ["Ga", 0.2413, 0.0, 0.1885], ["Ga", 0.0087, 0.75, 0.1885], ["Ga", 0.2413, 0.5, 0.1885], ["Ga", 0.5087, 0.25, 0.1885], ["Ga", 0.7413, 0.0, 0.1885], ["Ga", 0.5087, 0.75, 0.1885], ["Ga", 0.7413, 0.5, 0.1885], ["As", 0.125, 0.125, 0.1414], ["Sb", 0.375, 0.375, 0.1414], ["As", 0.125, 0.625, 0.1414], ["Sb", 0.375, 0.875, 0.1414], ["As", 0.625, 0.125, 0.1414], ["Sb", 0.875, 0.375, 0.1414], ["As", 0.625, 0.625, 0.1414], ["Sb", 0.875, 0.875, 0.1414], ["Ga", 0.0009, 0.0117, 0.0976], ["Ga", 0.2529, 0.2406, 0.0931], ["Ga", 0.007, 0.4997, 0.0929], ["Ga", 0.2353, 0.752, 0.0963], ["Ga", 0.504, 0.0015, 0.0931], ["Ga", 0.739, 0.255, 0.0949], ["Ga", 0.5089, 0.5013, 0.0926], ["Ga", 0.7405, 0.7417, 0.0939], ["As", 0.1291, 0.3626, 0.0482], ["Sb", 0.3785, 0.1131, 0.0369], ["As", 0.1116, 0.8821, 0.0545], ["Sb", 0.3752, 0.6455, 0.0459], ["As", 0.6238, 0.3675, 0.0455], ["Sb", 0.8779, 0.1357, 0.0469], ["As", 0.6184, 0.8688, 0.048], ["Sb", 0.8688, 0.6221, 0.0421], ["Ga", 0.0412, 0.2177, 0.9993], ["Ga", 0.2105, 0.9913, 0.0002], ["Ga", 0.9709, 0.7989, 0.0071], ["Ga", 0.2529, 0.4892, 0.0095], ["Ga", 0.5584, 0.2015, 0.9955], ["Ga", 0.7506, 0.9879, 0.0099], ["Ga", 0.4836, 0.7954, 0.9913], ["Ga", 0.7432, 0.4865, 0.9941], ["O", 0.6521, 0.3447, 0.8758], ["O", 0.7306, 0.2909, 0.5115], ["Al", 0.8441, 0.4202, 0.6264], ["O", 0.2351, 0.9198, 0.7911], ["Al", 0.5804, 0.0416, 0.7963], ["Al", 0.6893, 0.0784, 0.7057], ["O", 0.9104, 0.1681, 0.8193], ["O", 0.6396, 0.3583, 0.7369], ["Al", 0.6813, 0.2465, 0.5637], ["O", 0.6051, 0.1902, 0.8093], ["Al", 0.9103, 0.957, 0.705], ["O", 0.2171, 0.4459, 0.7381], ["O", 0.9744, 0.9738, 0.8234], ["Al", 0.6426, 0.0219, 0.5455], ["O", 0.782, 0.3564, 0.9575], ["O", 0.6563, 0.9354, 0.5941], ["O", 0.0959, 0.7519, 0.8099], ["Al", 0.442, 0.4335, 0.8453], ["Al", 0.1043, 0.0084, 0.9182], ["Al", 0.1061, 0.8998, 0.8228], ["Al", 0.2204, 0.6735, 0.7984], ["Al", 0.8752, 0.0459, 0.7845], ["O", 0.9474, 0.3347, 0.6446], ["O", 0.6483, 0.784, 0.7393], ["O", 0.8476, 0.8841, 0.9823], ["Al", 0.5887, 0.6098, 0.9058], ["Al", 0.0743, 0.4116, 0.745], ["O", 0.0902, 0.1357, 0.6656], ["Al", 0.0649, 0.0351, 0.6244], ["O", 0.5057, 0.9238, 0.5219], ["O", 0.0763, 0.6681, 0.8913], ["O", 0.1419, 0.1395, 0.587], ["O", 0.4313, 0.2922, 0.8648], ["O", 0.8018, 0.1312, 0.894], ["Al", 0.9707, 0.6199, 0.675], ["Al", 0.7964, 0.9519, 0.6161], ["Al", 0.158, 0.7848, 0.917], ["Al", 0.186, 0.3965, 0.8248], ["Al", 0.0866, 0.1369, 0.7225], ["O", 0.3084, 0.508, 0.5806], ["O", 0.8445, 0.8059, 0.6023], ["Al", 0.3458, 0.4264, 0.6314], ["Al", 0.3834, 0.7147, 0.7493], ["Al", 0.1133, 0.888, 0.5484], ["O", 0.607, 0.9922, 0.7412], ["O", 0.4559, 0.5313, 0.8881], ["Al", 0.3612, 0.5874, 0.928], ["O", 0.3606, 0.7238, 0.8065], ["O", 0.5277, 0.9143, 0.6657], ["Al", 0.2886, 0.9636, 0.7339], ["Al", 0.3538, 0.4081, 0.754], ["O", 0.4454, 0.5223, 0.7415], ["Al", 0.2176, 0.2658, 0.5946], ["Al", 0.1387, 0.8364, 0.6565], ["O", 0.6952, 0.5661, 0.8678], ["O", 0.928, 0.0254, 0.6024], ["Al", 0.6415, 0.6462, 0.5423], ["O", 0.1079, 0.6903, 0.6677], ["O", 0.711, 0.5825, 0.5878], ["O", 0.0104, 0.7916, 0.5349], ["O", 0.137, 0.9074, 0.6048], ["O", 0.2955, 0.7151, 0.9108], ["O", 0.8476, 0.9039, 0.7505], ["Al", 0.7761, 0.6403, 0.8272], ["O", 0.734, 0.0008, 0.8089], ["Al", 0.7224, 0.872, 0.7768], ["Al", 0.2436, 0.4487, 0.5336], ["O", 0.329, 0.434, 0.8099], ["O", 0.0212, 0.9194, 0.6718], ["O", 0.4126, 0.1247, 0.6349], ["Al", 0.921, 0.3135, 0.8242], ["O", 0.8171, 0.9503, 0.5306], ["O", 0.2458, 0.2332, 0.8155], ["Al", 0.5985, 0.4986, 0.7559], ["O", 0.4902, 0.5334, 0.6262], ["O", 0.5379, 0.7262, 0.5752], ["O", 0.5974, 0.1839, 0.6848], ["O", 0.1137, 0.0968, 0.9735], ["Al", 0.4324, 0.5978, 0.574], ["Al", 0.1934, 0.577, 0.7013], ["O", 0.6175, 0.623, 0.4849], ["O", 0.4087, 0.8868, 0.6033], ["O", 0.9428, 0.4418, 0.5099], ["O", 0.7591, 0.7326, 0.5237], ["O", 0.6622, 0.74, 0.6479], ["Al", 0.0406, 0.6354, 0.8394], ["O", 0.3091, 0.1142, 0.9032], ["O", 0.8429, 0.6896, 0.6876], ["O", 0.0402, 0.5266, 0.7109], ["O", 0.1922, 0.3395, 0.8796], ["O", 0.3853, 0.2627, 0.7419], ["O", 0.3869, 0.9052, 0.8693], ["O", 0.3157, 0.5395, 0.6703], ["O", 0.549, 0.275, 0.9459], ["Al", 0.8464, 0.8736, 0.9246], ["Al", 0.9263, 0.075, 0.8677], ["O", 0.7872, 0.9975, 0.6724], ["Al", 0.6971, 0.6908, 0.7], ["Al", 0.4179, 0.017, 0.905], ["Al", 0.5327, 0.8663, 0.7178], ["O", 0.2598, 0.9027, 0.6805], ["Al", 0.0942, 0.1831, 0.5342], ["O", 0.9534, 0.9697, 0.9122], ["Al", 0.869, 0.8158, 0.5449], ["Al", 0.6479, 0.8506, 0.8578], ["O", 0.1979, 0.3442, 0.6418], ["O", 0.7558, 0.1191, 0.5697], ["O", 0.5525, 0.4352, 0.8089], ["O", 0.8471, 0.734, 0.9109], ["Al", 0.296, 0.2273, 0.8688], ["Al", 0.5626, 0.8331, 0.6178], ["O", 0.4788, 0.6765, 0.9483], ["Al", 0.618, 0.4667, 0.6021], ["O", 0.7856, 0.3532, 0.8061], ["O", 0.2119, 0.0949, 0.7453], ["Al", 0.5646, 0.225, 0.8628], ["O", 0.5517, 0.0899, 0.89], ["O", 0.6454, 0.0737, 0.4872], ["O", 0.2411, 0.6707, 0.742], ["O", 0.9463, 0.2069, 0.5338], ["O", 0.6177, 0.5656, 0.7041], ["Al", 0.4376, 0.191, 0.6894], ["O", 0.3919, 0.0536, 0.7065], ["O", 0.5382, 0.5153, 0.5448], ["O", 0.2479, 0.8549, 0.5258], ["O", 0.9266, 0.5271, 0.947], ["O", 0.1555, 0.1632, 0.4833], ["Al", 0.9093, 0.3909, 0.932], ["O", 0.4568, 0.7192, 0.7009], ["O", 0.4078, 0.8683, 0.7512], ["O", 0.7684, 0.1514, 0.7453], ["O", 0.6385, 0.5155, 0.9481], ["O", 0.6606, 0.0795, 0.973], ["Al", 0.6876, 0.0654, 0.9161], ["Al", 0.3879, 0.8986, 0.8113], ["Al", 0.9622, 0.6563, 0.9271], ["O", 0.1589, 0.3257, 0.5474], ["O", 0.7113, 0.9198, 0.9035], ["O", 0.9095, 0.587, 0.8307], ["O", 0.3357, 0.3862, 0.4955], ["Al", 0.8909, 0.0703, 0.5494], ["O", 0.1405, 0.8971, 0.8776], ["Al", 0.7897, 0.6766, 0.6239], ["Al", 0.7024, 0.26, 0.7735], ["Al", 0.6111, 0.3362, 0.6815], ["O", 0.197, 0.9125, 0.95], ["O", 0.1656, 0.5634, 0.5065], ["Al", 0.8673, 0.3356, 0.5306], ["O", 0.9495, 0.3485, 0.8786], ["O", 0.2826, 0.4892, 0.9544], ["O", 0.0661, 0.1327, 0.8867], ["O", 0.4571, 0.3443, 0.6698], ["O", 0.0225, 0.3058, 0.9514], ["Al", 0.6878, 0.4468, 0.8328], ["O", 0.1574, 0.5508, 0.8223], ["Al", 0.3992, 0.8401, 0.5494], ["O", 0.367, 0.6915, 0.5368], ["O", 0.0489, 0.7462, 0.9605], ["Al", 0.0707, 0.274, 0.8998], ["O", 0.5527, 0.1435, 0.5575], ["O", 0.8998, 0.5627, 0.6295], ["Al", 0.4729, 0.2132, 0.5952], ["Al", 0.0706, 0.2876, 0.6629], ["O", 0.7951, 0.3587, 0.5788], ["O", 0.3582, 0.3036, 0.5912], ["O", 0.5814, 0.3208, 0.5956], ["O", 0.0622, 0.2838, 0.7196], ["Al", 0.4269, 0.7942, 0.9046], ["Al", 0.3925, 0.9767, 0.652], ["Al", 0.4681, 0.5766, 0.684], ["O", 0.4189, 0.0592, 0.7985], ["O", 0.5525, 0.9004, 0.8173], ["Al", 0.3218, 0.1598, 0.7764], ["O", 0.5613, 0.748, 0.8829], ["O", 0.7088, 0.5595, 0.787], ["O", 0.9707, 0.0634, 0.7383], ["O", 0.4504, 0.9024, 0.9459], ["O", 0.7039, 0.4179, 0.6499], ["Al", 0.6497, 0.3706, 0.9308], ["O", 0.7434, 0.782, 0.8229], ["O", 0.0466, 0.3717, 0.7988], ["O", 0.0473, 0.0193, 0.5269]]}, "definitions": "The barrier for holes is the channel's valence edge less the insulator's, and that for electrons is the insulator's conduction edge less the channel's. By our own rule, the glass's valence edge passes over one filled level for every 20 anions, which in oxides usually puts it 0.2 to 0.7 eV under the highest, and with nitrogen can put it further. Its conduction edge passes over up to as many empty levels that are spread over fewer than ten atoms.", "run_times": ["r²SCAN and HSE06 on the channel's crystal in our DFT code (8 atoms): 91 s on 16 vCPUs (AMD EPYC).", "melt, quench and vibrations of the glass with PET-MAD, 6 runs (125 atoms): 1,840 to 2,189 s each on 4 vCPUs (Intel Xeon).", "r²SCAN relaxation of the glass in our DFT code, 6 runs (125 atoms): 111 to 282 s each on 16 vCPUs (AMD EPYC, Intel Xeon).", "levels of the glass in our DFT code, once with HSE06 and twice with dielectric-dependent PBE0, 6 runs (125 atoms): 141 to 354 s each on 16 vCPUs (AMD EPYC, Intel Xeon).", "melt and quench of the insulator on the channel with PET-MAD, 10 runs (270 atoms): 1,065 to 2,149 s each on 16 vCPUs (AMD EPYC, Intel Xeon).", "r²SCAN relaxation of the stack in our DFT code, 10 runs (270 atoms): 179 to 765 s each on 16 vCPUs (AMD EPYC, Intel Xeon)."]}